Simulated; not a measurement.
{"formula": "Ca2PuO5", "space_group": "C2/c", "property": "band gap", "method": {"name": "HSE06, without phonons or spin–orbit coupling", "program": "dft", "known_error": "We have no test on such magnets, and in our tests on four magnetic dioxides of actinides HSE06 missed the measured gap by 0.3 eV on average."}, "notes": ["Whether the gap is direct is judged in the zone of the magnetic cell, which is twice as large as the crystal's primitive cell and folds its bands.", "Spin–orbit coupling, which is left out, splits a partly filled f shell, and may change this gap markedly.", "The remaining notes are on the crystal's structure and ground state.", "A partly filled 5f shell has several states in r²SCAN, and a calculation can end in one that is up to 0.1 eV per atom above the lowest, with another gap and another ranking of the magnetic orders.", "r²SCAN puts the filled 5f levels of plutonium too high and the empty ones too low, so the real gap may be much wider than r²SCAN's, as it was by 1.5 to 2 eV in our tests of three dioxides.", "r²SCAN can choose the wrong magnetic order, or give one to a crystal that really has none."], "caution": "The crystal's structure or ground state is in some doubt; see the notes after the results.", "values": {"band_gap_eV": 2.97, "gap_type": "direct", "least_direct_gap_eV": 2.97, "band_gap_with_spin_orbit_eV": null}, "structure": {"cell": {"a": 11.896, "b": 5.602, "c": 7.928, "beta": 114.94}, "sites": [["Ca", "8f", 0.1368, 0.4985, 0.257], ["Pu", "4a", 0, 0, 0], ["O", "4e", 0, 0.1886, 0.25], ["O", "8f", 0.0705, 0.3084, 0.9597], ["O", "8f", 0.1664, 0.1406, 0.6441]], "relaxed_in": "r²SCAN", "starting_structure": "a calculated one from the Alexandria database"}, "ground_state": {"method": "r²SCAN", "program": "dft", "energy_above_hull_meV_per_atom": 21, "band_gap_eV": 1.12, "band_gap_with_spin_orbit_eV": 0.93, "magnetic_order": "antiferromagnetic"}, "notes_on_the_results": {"notes": ["HSE06 with spin–orbit coupling isn't set up here for magnets. The change that the coupling makes in r²SCAN would leave a gap of 2.78 eV, but what it does to this partly filled shell there needn't hold in HSE06.", "The remaining notes are on the crystal's structure and ground state.", "The crystal lies 21 meV per atom above another structure of this formula, one built by analogy in space group P2_1/c.", "The ground state's moments on plutonium are the spins alone, without the orbital moments that spin–orbit coupling brings. The real moments on plutonium, and their order, may be quite different, or they may vanish.", "The ground state's band edges weren't searched for again with spin–orbit coupling, so its gap with that may be too wide."]}, "run_times": {"this_property": ["HSE06 single point with band energies, 2 runs (32 atoms, 18 k-points, bands at 7 k-points, spin-polarised): 23 to 32 min each on 16 vCPUs (Intel Xeon).", "PBEsol+U single point, 2 runs (32 atoms, 9 k-points, spin-polarised): 31 to 76 s each on 4 vCPUs (Intel Xeon).", "PBEsol+U search for the lowest filling of the orbitals (32 atoms, 9 k-points, spin-polarised, light settings): 5.6 min on 4 vCPUs (Intel Xeon).", "Together these used 15 vCPU-hours."]}}